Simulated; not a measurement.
{"title": "Inhibitor's displacement, on α-cristobalite SiO₂(101) with 4.9 single silanols per nm²: first SiMe₃(NMe₂) binds at O–H and loses NMe₂ as HNMe₂; and in this step Si₂Cl₆ displaces the grafted silyl group, which leaves with Cl", "sort": "inhibitor's displacement", "process": "Steps of this sort occur in area-selective deposition. These molecules and this surface are one of many combinations that were calculated for comparison, and need not be a working process.", "equation": "O–SiMe₃* + Si₂Cl₆ → O–Si(SiCl₃)Cl₂* + SiMe₃Cl", "notation": "A star marks what is bound to the surface. The atoms before a grafted atom count the surface's hydrogens that its ligands have taken, and it may be bonded to more. Me is methyl, NMe₂ is dimethylamido and SiCl₃ is trichlorosilyl.", "surface": "α-cristobalite SiO₂(101) with 4.9 single silanols per nm², carrying the product of O–H* + SiMe₃(NMe₂) → O–SiMe₃* + HNMe₂. Its Si atom is bonded to one O of the face's own", "molecules": ["SiMe₃(NMe₂), (dimethylamino)trimethylsilane (DMATMS)", "Si₂Cl₆, hexachlorodisilane (HCDS)"], "series": [{"series": "on α-cristobalite SiO₂(101) with 4.9 single silanols per nm²: first SiMe₃(NMe₂) binds at O–H and loses NMe₂ as HNMe₂; and in this step a precursor of Si displaces the grafted silyl group, which leaves with Cl", "what_changes": "the rest of the precursor", "here": "Si₂Cl₆"}], "method": {"slab": "The slab was cut from the bulk crystal, with two sheets of tetrahedra. Its lowest layers are held at the bulk's places, and their cut bonds are capped with H. Its top was annealed with the learned potential PET-MAD-S 1.6, and r²SCAN+rVV10 then chose among several forms. The cell has r²SCAN+rVV10's own lattice constants. For this record DFT relaxed all but the 40 held atoms of the slab's 124 (Si₃₃C₃H₂₄O₆₄), in a periodic cell of 12.86 by 12.86 Å at 99° (1.63 nm²) that is 27.5 Å high.", "dft": "Plane-wave PAW DFT in our DFT code, with a cutoff of 540 eV (around which the plane waves fade out), the Γ point alone, Gaussian smearing of 0.01 eV and a dipole correction. Each gas is one molecule in a box, at the same cutoff. Structures were converged on r²SCAN+rVV10's own forces, to 0.03 eV/Å unless a doubt says otherwise, by our optimiser, in which a learned potential only chooses the next point. Each energy is then a single point with a search for lower electronic states, magnetic ones included. The values in HSE06-D3(BJ), rev-vdW-DF2, RPBE and ωB97M-V are such single points on r²SCAN+rVV10's structures, and not those methods' own minima or saddles. RPBE has no dispersion term, so can put a state that dispersion binds, as it does a large adsorbed molecule, far too high. The values on a finer k-mesh are single points on the same structures. VASP 6.6.1 repeated r²SCAN+rVV10's single points, with its own PAW datasets and a cutoff of 600 eV.", "search": "Paths were searched with the potential PET-MAD (PET-MAD-S 1.6, learned from r²SCAN without spin), with D3(BJ) added. From 2 choices of reacting atoms it relaxed 324 poses with the bonds half made, tried to climb from 51 of them to saddles, and drove the bonds from 20 other starts, and found 44 paths, repeats included. A second learned potential made 161 further searches for saddles and relaxed 200 poses of the adsorbed gas. The path that is given began as the second potential's proposal. 8 of the lowest paths were then tried in DFT. The record gives one that runs downhill from the gas if there is one, and otherwise the lowest, preferring those without side reactions. Each saddle has a negative curvature in DFT, and was followed down on both sides. A lower path, or another reaction altogether, may exist. Any barrier between the gas and the path's start wasn't searched for in DFT.", "zero_point_terms": "They are harmonic, from the vibrations of 20 atoms at and around the reacting bonds, with all the others held. Each is for r²SCAN+rVV10's own states, and needn't suit a method whose value is between others. None is given for a value whose free molecule isn't wholly among those atoms.", "warnings": "The optimiser's points go through the program's interface for dynamics, which can warn of a trajectory's energy whenever the search jumps to an unrelated structure. A real change of electronic state at a given structure shows against its single point, and is then listed as a doubt."}, "known_errors": ["This sort of step hasn't been checked against measurements. Where 17 of our saddles' energies from the gas were set against experiments, mostly for small molecules on silicon and metals, r²SCAN+rVV10 was off by 0.38 eV on average (70% of their mean size), and too low in 16. On the same structures the error was 0.30 eV (55%) in rev-vdW-DF2, 0.28 eV (51%) in RPBE.", "In 97 random steps of this kind, searched with one potential, a second search with twice the tries found a path more than 0.1 eV lower, or one with no barrier, in 16, where barriers averaged 0.9 eV. Three slower ones hadn't ended, and neither search can find a mechanism that wasn't among its routes.", "On our structures, mostly of non-metals, VASP's single points repeated 133 of r²SCAN+rVV10's barriers to 0.008 eV on average (1% of their mean size), and 159 reaction energies to 0.012 eV (1%). A finer k-mesh moved such values by under 0.01 eV on average (under 1%), and by 0.17 eV at most.", "Energies are electronic ones, extrapolated to no smearing, with no zero-point, thermal or entropy terms and no spin–orbit coupling. They hold for this slab and coverage, and the slab's size wasn't varied for this case."], "reacting_bonds": {"site_and_mechanism": "across the silyl group's Si–O bond", "bonds_to_form": ["Si125–O98", "Si112–Cl130"], "bonds_to_break": ["Si112–O98"], "bonds_free_to_break_or_stay": ["Si125–Cl130"]}, "outcome": "One saddle was found on the path.", "values": [{"quantity": "barrier", "definition": "The energy of the saddle less that of the adsorbed complex. The path itself starts 0.09 eV above the latter, and no barrier between those two was calculated.", "eV": {"r²SCAN+rVV10": 2.89, "HSE06-D3(BJ)": 3.01, "rev-vdW-DF2": 2.83, "RPBE": 3.64, "ωB97M-V": 2.83, "r²SCAN+rVV10 on a finer k-mesh": 2.89, "r²SCAN+rVV10 in VASP": 2.93}, "agreement": "The slab's 4 methods with dispersion span 0.18 eV, or 6% of r²SCAN+rVV10's value.", "zero_point_term_to_add_eV": {"r²SCAN+rVV10": 0.03}}, {"quantity": "saddle's energy from the gas", "definition": "The energy of the saddle less that of the reactants apart. It's negative where the saddle lies below the gas's level.", "eV": {"r²SCAN+rVV10": 2.25, "HSE06-D3(BJ)": 2.25, "rev-vdW-DF2": 2.28, "RPBE": 4.15, "ωB97M-V": 2.13, "r²SCAN+rVV10 on a finer k-mesh": 2.25, "r²SCAN+rVV10 in VASP": 2.27}, "agreement": "The slab's 4 methods with dispersion agree on the sign, and span 0.15 eV, or 7% of r²SCAN+rVV10's value. RPBE, without dispersion, has the same sign as r²SCAN+rVV10."}, {"quantity": "reverse barrier", "definition": "The energy of the saddle less that of the path's end.", "eV": {"r²SCAN+rVV10": 3.07, "HSE06-D3(BJ)": 3.21, "rev-vdW-DF2": 2.99, "RPBE": 3.89, "ωB97M-V": 3.0, "r²SCAN+rVV10 on a finer k-mesh": 3.07, "r²SCAN+rVV10 in VASP": 3.1}, "agreement": "The slab's 4 methods with dispersion span 0.22 eV, or 7% of r²SCAN+rVV10's value.", "zero_point_term_to_add_eV": {"r²SCAN+rVV10": 0.01}}, {"quantity": "largest rise", "definition": "Each method's own largest rise from one state to a later one, between the reactants and the products, among the states that it calculated. In r²SCAN+rVV10 it's from the adsorbed complex to the saddle.", "eV": {"r²SCAN+rVV10": 2.89, "HSE06-D3(BJ)": 3.01, "rev-vdW-DF2": 2.83, "RPBE": 4.15, "ωB97M-V": 2.83, "r²SCAN+rVV10 on a finer k-mesh": 2.89, "r²SCAN+rVV10 in VASP": 2.93}, "agreement": "The slab's 4 methods with dispersion span 0.18 eV, or 6% of r²SCAN+rVV10's value.", "zero_point_term_to_add_eV": {"r²SCAN+rVV10": 0.03}}, {"quantity": "adsorption energy", "definition": "The energy of the adsorbed complex less that of the reactants apart. It's negative where the gas binds, before it reacts. Only places near the reacting sites were searched.", "eV": {"r²SCAN+rVV10": -0.64, "HSE06-D3(BJ)": -0.76, "rev-vdW-DF2": -0.55, "RPBE": 0.51, "ωB97M-V": -0.71, "r²SCAN+rVV10 on a finer k-mesh": -0.64, "r²SCAN+rVV10 in VASP": -0.66}, "agreement": "The slab's 4 methods with dispersion agree on the sign, and span 0.21 eV, or 33% of r²SCAN+rVV10's value. RPBE, without dispersion, has the opposite sign to r²SCAN+rVV10."}, {"quantity": "reaction energy", "definition": "The energy of the products apart less that of the reactants apart. It's negative where the step releases energy. The surface after was relaxed from this path's end, and may not be in its lowest form.", "eV": {"r²SCAN+rVV10": -0.33, "HSE06-D3(BJ)": -0.39, "rev-vdW-DF2": -0.26, "RPBE": 0.01, "ωB97M-V": -0.34, "r²SCAN+rVV10 on a finer k-mesh": -0.33, "r²SCAN+rVV10 in VASP": -0.33}, "agreement": "The slab's 4 methods with dispersion agree on the sign, and span 0.13 eV, or 39% of r²SCAN+rVV10's value."}, {"quantity": "reaction energy before anything leaves", "definition": "The energy of the path's end less that of the reactants apart.", "eV": {"r²SCAN+rVV10": -0.82, "HSE06-D3(BJ)": -0.96, "rev-vdW-DF2": -0.71, "RPBE": 0.26, "ωB97M-V": -0.87, "r²SCAN+rVV10 on a finer k-mesh": -0.82, "r²SCAN+rVV10 in VASP": -0.83}, "agreement": "The slab's 4 methods with dispersion agree on the sign, and span 0.25 eV, or 30% of r²SCAN+rVV10's value. RPBE, without dispersion, has the opposite sign to r²SCAN+rVV10."}, {"quantity": "desorption energy of what leaves", "definition": "The energy of the products apart less that of the path's end. It includes the surface's relaxation afterwards, and no barrier to it was searched for.", "eV": {"r²SCAN+rVV10": 0.49, "HSE06-D3(BJ)": 0.57, "rev-vdW-DF2": 0.45, "RPBE": -0.25, "ωB97M-V": 0.53, "r²SCAN+rVV10 on a finer k-mesh": 0.49, "r²SCAN+rVV10 in VASP": 0.51}, "agreement": "The slab's 4 methods with dispersion agree on the sign, and span 0.12 eV, or 24% of r²SCAN+rVV10's value. RPBE, without dispersion, has the opposite sign to r²SCAN+rVV10.", "zero_point_term_to_add_eV": {"r²SCAN+rVV10": -0.03}}], "rate_constants": {"about": "log₁₀ of rates in s⁻¹ over one saddle at one site, by harmonic transition-state theory. Each takes its method's energies, and r²SCAN+rVV10's quantum vibrations of the atoms that the zero-point terms cover, with those under 50 cm⁻¹ raised to that. The spread is that of the methods with dispersion. It isn't the whole error, since tunnelling, other paths, anharmonic motion and the other atoms' entropy are left out. None is given where a barrier is too low for the theory, or from a molecule that the method binds by under 3kT. They haven't been checked against measurements, and aren't rates of growth or etching.", "tables": [{"of": "From the adsorbed complex over the saddle. The molecule can desorb instead, so this doesn't rank gases by how readily they react.", "rates": [{"celsius": 100, "log10_per_second": {"r²SCAN+rVV10": -28.9, "HSE06-D3(BJ)": -30.6, "rev-vdW-DF2": -28.2, "RPBE": null, "ωB97M-V": -28.2}, "spread_in_decades": 2.4}, {"celsius": 200, "log10_per_second": {"r²SCAN+rVV10": -20.6, "HSE06-D3(BJ)": -22.0, "rev-vdW-DF2": -20.1, "RPBE": null, "ωB97M-V": -20.1}, "spread_in_decades": 1.9}, {"celsius": 300, "log10_per_second": {"r²SCAN+rVV10": -15.3, "HSE06-D3(BJ)": -16.4, "rev-vdW-DF2": -14.8, "RPBE": null, "ωB97M-V": -14.8}, "spread_in_decades": 1.6}, {"celsius": 400, "log10_per_second": {"r²SCAN+rVV10": -11.5, "HSE06-D3(BJ)": -12.4, "rev-vdW-DF2": -11.1, "RPBE": null, "ωB97M-V": -11.1}, "spread_in_decades": 1.3}]}, {"of": "Backwards from the path's end over the saddle. The molecule can desorb instead, so this doesn't rank gases by how readily they react.", "rates": [{"celsius": 100, "log10_per_second": {"r²SCAN+rVV10": -31.1, "HSE06-D3(BJ)": -33.0, "rev-vdW-DF2": -30.0, "RPBE": null, "ωB97M-V": -30.1}, "spread_in_decades": 3.0}, {"celsius": 200, "log10_per_second": {"r²SCAN+rVV10": -22.4, "HSE06-D3(BJ)": -23.9, "rev-vdW-DF2": -21.5, "RPBE": null, "ωB97M-V": -21.6}, "spread_in_decades": 2.4}, {"celsius": 300, "log10_per_second": {"r²SCAN+rVV10": -16.7, "HSE06-D3(BJ)": -17.9, "rev-vdW-DF2": -16.0, "RPBE": null, "ωB97M-V": -16.1}, "spread_in_decades": 1.9}, {"celsius": 400, "log10_per_second": {"r²SCAN+rVV10": -12.7, "HSE06-D3(BJ)": -13.7, "rev-vdW-DF2": -12.1, "RPBE": null, "ωB97M-V": -12.2}, "spread_in_decades": 1.6}]}]}, "notes": ["A separate search over sites and conformers found no product of this equation alone that lies more than 0.05 eV below this path's."], "states": {"about": "All of these are r²SCAN+rVV10's, unless a key names another method. An atom's number is its place in the cell, and a bonded neighbour is any atom within about 1.3 times the sum of the covalent radii, which at a saddle can be a mere contact. Energies count from the surface before the step, with any arriving gas far away. An imaginary wavenumber is from DFT's curvature along a direction that the optimiser's model gave, so its size is a lower limit. Bader's charges are left out where their basins were doubtful, and on a slab with covalent bonds between like atoms, where their signs can mislead. Löwdin's are on another scale, and are too positive by the electrons that their orbitals miss, as their mean shows. A slab's gap and edges are those of the whole thin slab at its k-points, surface states and underside included, so they aren't the material's own. Where a molecule has no bound empty level, its LUMO is a state of its box. The dipole is the whole cell's, and is positive where its positive end is on top.", "in_order": [{"state": "the surface before the step", "is": "a minimum", "lengths_Å": {"Si112–O98": 1.67}, "bonded_neighbours_Å": {"O98": "Si74 1.60, Si112 1.67", "Si112": "O98 1.67, C121 1.86, C117 1.86, C113 1.86"}, "bader_charges_e": {"O98": -1.69, "Si112": 3.05}, "loewdin_charges_e": {"O98": -0.83, "Si112": 1.42, "mean of all atoms": 0.06}, "gap_eV": {"r²SCAN+rVV10": 5.97, "HSE06-D3(BJ)": 6.82}, "band_edges_from_the_vacuum_eV": {"r²SCAN+rVV10": {"highest_filled": -7.32, "lowest_empty": -1.35}, "HSE06-D3(BJ)": {"highest_filled": -7.99, "lowest_empty": -1.17}}, "dipole_e_Å": 0.13}, {"state": "the arriving gas", "is": "a molecule of Si₂Cl₆", "lengths_Å": {"Si125–Cl130": 2.03}, "bonded_neighbours_Å": {"Si125": "Cl132 2.03, Cl130 2.03, Cl131 2.03, Si127 2.33", "Cl130": "Si125 2.03"}, "bader_charges_e": {"Si125": 2.27, "Cl130": -0.76}, "loewdin_charges_e": {"Si125": 0.91, "Cl130": -0.2, "mean of all atoms": 0.08}, "homo_lumo_gap_eV": {"r²SCAN+rVV10": 6.07, "HSE06-D3(BJ)": 6.81}}, {"state": "the adsorbed complex", "is": "a minimum off the path, the lowest that was found with the gas whole, which may lie at another site", "energy_eV": -0.64, "lengths_Å": {"Si125–Cl130": 2.03, "Cl126–H102": 2.68, "Cl128–Si81": 3.63}, "bonded_neighbours_Å": {"Si81": "O85 1.62, O104 1.62, O78 1.62, O57 1.62", "H102": "O99 0.97", "Si125": "Cl130 2.03, Cl132 2.03, Cl131 2.04, Si127 2.34", "Cl126": "Si127 2.05", "Cl128": "Si127 2.03", "Cl130": "Si125 2.03"}, "bader_charges_e": {"Si81": 3.35, "H102": 0.62, "Si125": 2.3, "Cl126": -0.76, "Cl128": -0.75, "Cl130": -0.75, "sum over the atoms from the gas": 0.02}, "loewdin_charges_e": {"Si81": 1.85, "H102": 0.42, "Si125": 0.91, "Cl126": -0.2, "Cl128": -0.18, "Cl130": -0.17, "mean of all atoms": 0.06}, "gap_eV": {"r²SCAN+rVV10": 5.61, "HSE06-D3(BJ)": 6.54}, "dipole_e_Å": 0.06}, {"state": "the path's start", "is": "a minimum", "energy_eV": -0.55, "lengths_Å": {"Si125–O98": 6.13, "Si112–Cl130": 6.11, "Si112–O98": 1.67, "Si125–Cl130": 2.03}}, {"state": "the saddle", "is": "a saddle", "energy_eV": 2.25, "lengths_Å": {"Si125–O98": 1.76, "Si112–Cl130": 2.78, "Si112–O98": 2.4, "Si125–Cl130": 2.21}, "angles_deg": {"Si112–O98–Si125": 97, "Cl130–Si125–O98": 85, "O98–Si112–Cl130": 63, "Si125–Cl130–Si112": 77}, "imaginary_wavenumber_per_cm": 139, "bonded_neighbours_Å": {"O98": "Si74 1.69, Si125 1.76", "Si112": "C121 1.83, C117 1.84, C113 1.85", "Si125": "O98 1.76, Cl131 2.09, Cl132 2.17, Cl130 2.21, Si127 2.39", "Cl130": "Si125 2.21"}, "bader_charges_e": {"O98": -1.65, "Si112": 2.83, "Si125": 2.5, "Cl130": -0.73}, "loewdin_charges_e": {"O98": -0.78, "Si112": 1.31, "Si125": 0.97, "Cl130": -0.28, "mean of all atoms": 0.06}, "gap_eV": {"r²SCAN+rVV10": 3.99, "HSE06-D3(BJ)": 4.69}, "dipole_e_Å": -0.15}, {"state": "the path's end", "is": "a minimum", "energy_eV": -0.82, "lengths_Å": {"Si125–O98": 1.61, "Si112–Cl130": 2.11, "Si112–O98": 6.97, "Si125–Cl130": 6.12}, "bonded_neighbours_Å": {"O98": "Si125 1.61, Si74 1.63", "Si112": "C121 1.85, C117 1.85, C113 1.86, Cl130 2.11", "Si125": "O98 1.61, Cl132 2.04, Cl131 2.05, Si127 2.31", "Cl130": "Si112 2.11"}, "loewdin_charges_e": {"O98": -0.81, "Si112": 1.25, "Si125": 1.11, "Cl130": -0.28, "mean of all atoms": 0.06}, "gap_eV": {"r²SCAN+rVV10": 5.86, "HSE06-D3(BJ)": 6.69}, "dipole_e_Å": 0.32}, {"state": "the surface after the step", "is": "a minimum", "lengths_Å": {"Si125–O98": 1.61}, "bonded_neighbours_Å": {"O98": "Si125 1.61, Si74 1.63", "Si125": "O98 1.61, Cl132 2.04, Cl131 2.06, Si127 2.32"}, "bader_charges_e": {"O98": -1.68, "Si125": 2.35}, "loewdin_charges_e": {"O98": -0.82, "Si125": 1.1, "mean of all atoms": 0.07}, "gap_eV": {"r²SCAN+rVV10": 6.0, "HSE06-D3(BJ)": 6.79}, "band_edges_from_the_vacuum_eV": {"r²SCAN+rVV10": {"highest_filled": -7.76, "lowest_empty": -1.77}, "HSE06-D3(BJ)": {"highest_filled": -8.31, "lowest_empty": -1.53}}, "dipole_e_Å": 0.03}, {"state": "the leaving gas", "is": "a molecule of SiC₃H₉Cl", "lengths_Å": {"Si112–Cl130": 2.08}, "bonded_neighbours_Å": {"Si112": "C117 1.86, C113 1.86, C121 1.86, Cl130 2.08", "Cl130": "Si112 2.08"}, "bader_charges_e": {"Si112": 2.96, "Cl130": -0.81}, "loewdin_charges_e": {"Si112": 1.26, "Cl130": -0.31, "mean of all atoms": 0.04}, "homo_lumo_gap_eV": {"r²SCAN+rVV10": 7.09, "HSE06-D3(BJ)": 7.36}}]}, "structures": {"about": "Positions in Å of the reacting groups and the atoms that hold them, with the vacuum along +z. The slab is periodic in its plane, so two bonded atoms may be printed a cell apart. The minima and saddles are r²SCAN+rVV10's.", "the path's start": "Si74 1.21 10.57 12.37; O98 1.24 11.24 13.84; Si112 0.75 10.85 15.38; C113 2.23 11.15 16.47; H114 3.06 10.50 16.20; H115 2.58 12.19 16.37; H116 2.00 10.99 17.53; C117 -0.65 11.98 15.84; H118 -1.03 11.74 16.84; H119 -1.48 11.89 15.14; H120 -0.33 13.03 15.86; C121 0.20 9.07 15.42; H122 -0.65 8.91 14.74; H123 -0.13 8.80 16.42; H124 1.00 8.38 15.13; Si125 5.24 14.62 17.03; Cl126 7.97 15.32 19.13; Si127 7.22 15.82 17.31; Cl128 8.50 15.22 15.85; Cl129 6.89 17.82 17.23; Cl130 3.88 15.10 18.47; Cl131 4.43 14.95 15.19; Cl132 5.71 12.63 17.20", "the saddle": "Si74 1.16 10.55 12.75; O98 0.90 10.92 14.38; Si112 -0.89 10.04 15.70; C113 -0.31 9.59 17.39; H114 0.72 9.24 17.42; H115 -0.46 10.36 18.14; H116 -0.93 8.72 17.65; C117 -2.44 11.04 15.61; H118 -2.58 11.56 16.56; H119 -3.26 10.36 15.42; H120 -2.42 11.79 14.82; C121 -0.79 8.51 14.72; H122 -0.91 8.62 13.65; H123 -1.61 7.88 15.08; H124 0.15 7.99 14.93; Si125 1.91 11.45 15.72; Cl126 2.60 10.28 19.26; Si127 2.94 11.73 17.85; Cl128 4.99 11.73 17.52; Cl129 2.51 13.53 18.72; Cl130 0.11 12.54 16.40; Cl131 2.94 13.10 14.97; Cl132 2.98 9.58 15.60", "the path's end": "Si74 1.21 10.58 12.32; O98 1.40 11.20 13.81; Si112 -5.61 10.87 17.60; C113 -5.86 12.00 19.06; H114 -4.99 12.64 19.21; H115 -6.73 12.64 18.91; H116 -6.02 11.41 19.97; C117 -7.13 9.87 17.23; H118 -7.99 10.50 17.04; H119 -7.37 9.22 18.08; H120 -6.98 9.22 16.37; C121 -4.11 9.81 17.77; H122 -3.87 9.31 16.83; H123 -4.28 9.04 18.53; H124 -3.24 10.39 18.08; Si125 1.58 10.82 15.37; Cl126 -1.16 8.63 15.55; Si127 -0.48 10.37 16.33; Cl128 -0.29 10.20 18.35; Cl129 -1.75 11.90 15.89; Cl130 -5.33 12.12 15.93; Cl131 2.45 12.42 16.30; Cl132 2.71 9.14 15.61"}, "run_times": ["search for the lowest product with the learned potential PET-MAD and D3(BJ), 2 runs (132 to 134 atoms): 511 to 604 s each on 16 vCPUs (AMD EPYC, Intel Xeon).", "first guesses at the step's saddles with the learned potential PET-MAD and D3(BJ), 2 runs (132 to 134 atoms): 273 to 478 s each on 16 vCPUs (Intel Xeon).", "relaxations with a learned potential, and not DFT, 3 runs (118 to 132 atoms): 37 to 65 s each on one shared H100.", "checks of the proposed structures with the learned potential PET-MAD and D3(BJ), 3 runs (132 to 134 atoms): 56 to 1,243 s each on 8 vCPUs (AMD EPYC, Intel Xeon).", "r²SCAN+rVV10 relaxation in our DFT code, with the learned potential PET-MAD choosing the steps, 16 runs (112 to 132 atoms): 32 to 150 s each on 16 vCPUs (AMD EPYC, Intel Xeon).", "r²SCAN+rVV10 single point in our DFT code, with a search for lower electronic states, 20 runs (112 to 132 atoms): 43 to 270 s each on 16 vCPUs (AMD EPYC, Intel Xeon).", "r²SCAN+rVV10 relaxation of a molecule in our DFT code, with the learned potential PET-MAD choosing the steps, 3 runs (8 to 22 atoms): 18 to 50 s each on 8 vCPUs (AMD EPYC, AMD EPYC 9755).", "r²SCAN+rVV10 single point of a molecule in our DFT code, with a search for lower electronic states, 5 runs (8 to 22 atoms): 25 to 61 s each on 8 vCPUs (AMD EPYC, AMD EPYC 9755).", "search for the step's paths with the learned potential PET-MAD and D3(BJ) (132 atoms): 8,512 s on 16 vCPUs (AMD EPYC).", "searches for saddles and their ends with a learned potential, and not DFT, 3 runs (132 atoms): 48 to 431 s each on one shared H100.", "r²SCAN+rVV10 search for saddles and their ends in our DFT code, with the learned potential PET-MAD choosing the steps (132 atoms): 1,609 s on 16 vCPUs (AMD EPYC).", "rev-vdW-DF2 single point of a molecule in our DFT code, with a search for lower electronic states, 2 runs (8 to 14 atoms): 34 to 36 s each on 8 vCPUs (AMD EPYC, Intel Xeon).", "RPBE single point of a molecule in our DFT code, with a search for lower electronic states, 2 runs (8 to 14 atoms): 17 to 26 s each on 8 vCPUs (AMD EPYC 9755, Intel Xeon).", "HSE06-D3(BJ) single point of a molecule in our DFT code, with a search for lower electronic states (8 atoms): 10 s on one H200.", "ωB97M-V single point of a molecule in our DFT code, with a search for lower electronic states (8 atoms): 16 s on one H200.", "HSE06-D3(BJ) single point of a molecule in our DFT code, with a search for lower electronic states (14 atoms): 48 s on 8 vCPUs (AMD EPYC).", "ωB97M-V single point of a molecule in our DFT code, with a search for lower electronic states (14 atoms): 115 s on 8 vCPUs (AMD EPYC).", "rev-vdW-DF2 single point in our DFT code, with a search for lower electronic states (124 atoms): 71 s on 16 vCPUs (AMD EPYC).", "RPBE single point in our DFT code, with a search for lower electronic states (124 atoms): 34 s on 16 vCPUs (AMD EPYC).", "HSE06-D3(BJ) single point in our DFT code, with a search for lower electronic states (124 atoms): 19 s on one H200.", "ωB97M-V single point in our DFT code, with a search for lower electronic states (124 atoms): 26 s on one H200.", "rev-vdW-DF2 single points on 4 structures in our DFT code, with a search for lower electronic states (132 atoms): 354 s on 16 vCPUs (Intel Xeon).", "RPBE single points on 4 structures in our DFT code, with a search for lower electronic states (132 atoms): 369 s on 16 vCPUs (Intel Xeon).", "HSE06-D3(BJ) single points on 4 structures in our DFT code, with a search for lower electronic states (132 atoms): 2,609 s on 16 vCPUs (Intel Xeon).", "ωB97M-V single points on 4 structures in our DFT code, with a search for lower electronic states (132 atoms): 8,114 s on 16 vCPUs (Intel Xeon).", "r²SCAN+rVV10 single points on 4 structures in our DFT code, with a search for lower electronic states (132 atoms): 1,065 s on 16 vCPUs (Intel Xeon).", "r²SCAN+rVV10 force constants by finite differences in our DFT code, 5 runs (118 to 132 atoms): 638 to 2,925 s each on 16 vCPUs (AMD EPYC, AMD EPYC 9755, Intel Xeon).", "r²SCAN+rVV10 force constants by finite differences in our DFT code, 2 runs (8 to 14 atoms): 164 to 796 s each on 8 vCPUs (AMD EPYC, AMD EPYC 9755)."]}